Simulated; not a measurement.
{"conductor": "IrAl (CsCl type)", "space_group": "Pm-3m (221)", "shape": "a free-standing (110) film", "atoms_in_the_bare_cut's_repeat": "Al3Ir3", "cover_on_the_upper_face": "N", "nominal_thickness_nm_at_r²SCAN's_lattice": 0.64, "series": ["The (110) films of IrAl (CsCl type), with N on the upper face", "Covers on the 0.64 nm (110) film of IrAl (CsCl type)"], "about": "The ballistic conductance counts the channels that are open along the current, with the atoms at rest. It's the most that this perfect periodic structure could pass, with ideal contacts, and isn't a resistivity: a real line conducts far less once it's longer than a mean free path, and roughness can scatter its surface's states most.", "method": "Plane-wave PAW DFT in VASP, in r²SCAN, PBEsol, RPBE and PBEsol+SOC, at 450 eV, with the datasets N, Al and Ir, about 13 Å of vacuum and no dipole correction. The structure is r²SCAN's, and in PBEsol and RPBE it's scaled evenly to that method's own bulk volume, without being relaxed again. PBEsol+SOC adds spin–orbit coupling to PBEsol's converged potential, without further self-consistency. The self-consistent run, which gives the work function, has a Gaussian smearing of 0.06 eV, and k-points that span 60 Å or more. In its fixed potential we took the bands and their slopes at 1157 k-points in r²SCAN, on a mesh that is 3 times as fine near the Fermi level. Our own script then continued each level linearly across its cell of that mesh, found the chemical potential at 300 K, and averaged the number of open channels over the electrons' energies. The bulk's values are calculated likewise, along the same direction. The nominal thickness is that of a layer that holds the conductor's atoms at the bulk's mean volume for an atom. The adsorption energy is over the bare film and half of a molecule of N2, at 0 K and with no zero-point energy, so a negative one binds. 1 fΩ m² is 10⁻¹⁵ Ω m², and one quantum is 77.5 µS.", "structure_found_by": "It's a flat cut through the crystal. It keeps r²SCAN's bulk lattice along its plane, in the shortest repeat. PBEsol relaxed all its atoms, both as cut and from a shaken start with no symmetry. The shaken one ended no lower, to within 4 meV, so r²SCAN then relaxed the other. Longer repeats and other packings weren't searched, so it needn't be the lowest form, and a real film might reconstruct or break up. One N atom in each repeat was then set on the upper face at 6 places in turn, and the whole film was shaken and relaxed in PBEsol. Those ended up to 1.54 eV apart, and r²SCAN relaxed the lowest, in any symmetry that it nearly had and that cost it no energy. It did the same for the next that was over 0.02 eV higher, and this is the lower of the two. Other coverages, other orders and starts beneath the face weren't tried. The cover has one atom in each repeat of the bare film, or 7.9 per nm². It's perfectly ordered, so it changes the bands but scatters nothing. Its atoms lie 3.0 Å apart, in rows that are 4.2 Å apart and run at 0° to [001] and 90° to [1-10]. r²SCAN's relaxation has 0.1 eV of smearing, and k-points that span 40 Å or more. With those it also tried a start with parallel moments and one with mixed signs. No moment of 0.1 μB stayed that lowers the cell by 3 meV, so the final runs start with no spin.", "tests": "Our sums gave free electrons' exact conductance within 1% in one, two and three dimensions, but they can miscount at a node or a small gap, usually upwards, unless the mesh there is very fine. Several metals' bulk conductances are within about 1% of those that a second code, our DFT code, gave by another method, and CoSi's and CuAl2's within 3%. A finer mesh moved most tested bulks' by at most about 1%. In seven films, of Cu, Ru, Mo, NiAl, MoP, CoSi and NbAs, a cutoff of 600 eV, 5 Å more vacuum, denser k-points or a finer mesh for the bands moved r²SCAN's conductance by at most 1.1%, its excess energy by 0.4% and its work function by 0.03 eV (0.7%). ", "lab_check": "The conductance hasn't been checked against measurements. The work functions missed our check, on 24 clean faces of ten elements, in films of 1.5 nm or more, against Derry, Kern and Worth's recommended values (as arXiv:1902.07811 quotes them). On average r²SCAN's were 0.28 eV (5.9%) off, PBEsol's 0.20 eV (4.2%) and RPBE's 0.41 eV (8.7%), mostly too low, where our mark was 5%. Their changes between faces were 38 to 43% off, against a mark of 35%, though about 89% had the right sign.", "results": {"r²SCAN": {"ballistic_conductance_along": {"[001]": {"in_quanta_of_2e2_over_h_per_nm_of_width": 7.88, "per_area_of_the_cross_section_per_fOhm_m2": 0.962, "the_bulk's_per_fOhm_m2": 0.322, "over_the_bulk's": 2.98, "over_the_bare_film's": 0.899, "quanta_with_the_chemical_potential_shifted_by_eV": {"-0.2": 8.7, "-0.1": 7.9, "+0.1": 7.26, "+0.2": 6.68}, "conductivity_over_the_bulk's_if_all_states_had_one_lifetime": 2.26}, "[1-10]": {"in_quanta_of_2e2_over_h_per_nm_of_width": 5.53, "per_area_of_the_cross_section_per_fOhm_m2": 0.674, "the_bulk's_per_fOhm_m2": 0.306, "over_the_bulk's": 2.2, "over_the_bare_film's": 0.795, "quanta_with_the_chemical_potential_shifted_by_eV": {"-0.2": 6.36, "-0.1": 6.06, "+0.1": 4.55, "+0.2": 3.9}, "conductivity_over_the_bulk's_if_all_states_had_one_lifetime": 1.24}}, "density_of_states_at_the_chemical_potential_per_eV_and_atom_of_the_conductor": 0.641, "the_bulk's_density_of_states": 0.181, "mean_of_the_two_faces'_work_functions_eV": 5.55, "adsorption_energy_eV_per_atom": 0.63}, "PBEsol": {"lengths_scaled_by": 0.9989, "ballistic_conductance_along": {"[001]": {"in_quanta_of_2e2_over_h_per_nm_of_width": 8.2, "per_area_of_the_cross_section_per_fOhm_m2": 1.0, "the_bulk's_per_fOhm_m2": 0.343, "over_the_bulk's": 2.92, "over_the_bare_film's": 0.925, "quanta_with_the_chemical_potential_shifted_by_eV": {"-0.2": 9.43, "-0.1": 7.88, "+0.1": 7.45, "+0.2": 6.59}, "conductivity_over_the_bulk's_if_all_states_had_one_lifetime": 2.03}, "[1-10]": {"in_quanta_of_2e2_over_h_per_nm_of_width": 5.63, "per_area_of_the_cross_section_per_fOhm_m2": 0.687, "the_bulk's_per_fOhm_m2": 0.321, "over_the_bulk's": 2.14, "over_the_bare_film's": 0.8, "quanta_with_the_chemical_potential_shifted_by_eV": {"-0.2": 6.26, "-0.1": 6.0, "+0.1": 4.51, "+0.2": 3.74}, "conductivity_over_the_bulk's_if_all_states_had_one_lifetime": 1.08}}, "density_of_states_at_the_chemical_potential_per_eV_and_atom_of_the_conductor": 0.728, "the_bulk's_density_of_states": 0.194, "mean_of_the_two_faces'_work_functions_eV": 5.52, "adsorption_energy_eV_per_atom": 0.54}, "RPBE": {"lengths_scaled_by": 1.0122, "ballistic_conductance_along": {"[001]": {"in_quanta_of_2e2_over_h_per_nm_of_width": 7.98, "per_area_of_the_cross_section_per_fOhm_m2": 0.962, "the_bulk's_per_fOhm_m2": 0.345, "over_the_bulk's": 2.79, "over_the_bare_film's": 0.92, "quanta_with_the_chemical_potential_shifted_by_eV": {"-0.2": 9.09, "-0.1": 7.91, "+0.1": 7.21, "+0.2": 6.46}, "conductivity_over_the_bulk's_if_all_states_had_one_lifetime": 1.95}, "[1-10]": {"in_quanta_of_2e2_over_h_per_nm_of_width": 5.48, "per_area_of_the_cross_section_per_fOhm_m2": 0.661, "the_bulk's_per_fOhm_m2": 0.321, "over_the_bulk's": 2.06, "over_the_bare_film's": 0.796, "quanta_with_the_chemical_potential_shifted_by_eV": {"-0.2": 6.28, "-0.1": 5.96, "+0.1": 4.35, "+0.2": 3.61}, "conductivity_over_the_bulk's_if_all_states_had_one_lifetime": 1.04}}, "density_of_states_at_the_chemical_potential_per_eV_and_atom_of_the_conductor": 0.754, "the_bulk's_density_of_states": 0.21, "mean_of_the_two_faces'_work_functions_eV": 5.33, "adsorption_energy_eV_per_atom": 0.9}, "PBEsol+SOC": {"lengths_scaled_by": 0.9989, "ballistic_conductance_along": {"[001]": {"in_quanta_of_2e2_over_h_per_nm_of_width": 6.93, "per_area_of_the_cross_section_per_fOhm_m2": 0.846, "the_bulk's_per_fOhm_m2": 0.326, "over_the_bulk's": 2.6, "over_the_bare_film's": 0.809, "quanta_with_the_chemical_potential_shifted_by_eV": {"-0.2": 7.59, "-0.1": 6.7, "+0.1": 6.79, "+0.2": 6.24}, "conductivity_over_the_bulk's_if_all_states_had_one_lifetime": 1.81}, "[1-10]": {"in_quanta_of_2e2_over_h_per_nm_of_width": 5.19, "per_area_of_the_cross_section_per_fOhm_m2": 0.633, "the_bulk's_per_fOhm_m2": 0.307, "over_the_bulk's": 2.07, "over_the_bare_film's": 1.05, "quanta_with_the_chemical_potential_shifted_by_eV": {"-0.2": 5.61, "-0.1": 5.29, "+0.1": 4.53, "+0.2": 3.44}, "conductivity_over_the_bulk's_if_all_states_had_one_lifetime": 1.15}}, "density_of_states_at_the_chemical_potential_per_eV_and_atom_of_the_conductor": 0.747, "the_bulk's_density_of_states": 0.198}}, "agreement_on_the_conductance_per_area": {"[001]": {"range_across_methods_as_percent_of_their_mean": 17, "it_is": "above the bulk's in every method"}, "[1-10]": {"range_across_methods_as_percent_of_their_mean": 8, "it_is": "above the bulk's in every method"}}, "inside_the_film": {"about": "In r²SCAN. The shares of the conductance along [001] weigh each state by its projections on the atoms' spheres, which favour d orbitals.", "layers": 3, "spacings_of_the_top_layers_in_the_bulk_and_here_A": [[2.117, 2.245], [2.117, 2.089]], "the_cover": {"atoms_per_nm2": 7.9, "height_over_the_conductor's_highest_atom_A": 0.75, "bonds_within_1.25_times_its_shortest_A": {"Al": [1.84, 1.84], "Ir": [1.97]}, "percent_of_the_conductance": 11.9}, "percent_of_the_conductance_by_layer_from_the_top": [["AlIr", 36.4], ["AlIr", 23.4], ["AlIr", 28.2]]}, "structure_in_r²SCAN": {"repeat_A": [[2.994, 0.0, 0.0], [0.0, 4.2342, 0.0]], "currents'_directions": {"[001]": [1.0, 0.0, 0.0], "[1-10]": [0.0, 1.0, 0.0]}, "atoms_A": [["Al", 1.606, 2.015, 7.467], ["Ir", 0.109, -0.103, 7.542], ["Al", 1.606, -0.112, 9.546], ["Ir", 0.109, 2.05, 9.641], ["Al", 1.606, 2.311, 12.117], ["Ir", 0.109, 0.091, 11.559], ["N", 0.109, 1.56, 12.871]]}, "notes_on_the_results": {"doubts": ["In r²SCAN the cover is unstable to its molecules at this coverage."]}, "run_times": ["r²SCAN relaxation of a bulk crystal, in VASP, 2 runs (2 atoms): 14 to 30 s each on 16 vCPUs (AMD EPYC, Intel Xeon).", "r²SCAN bands of a bulk crystal, in VASP (2 atoms): 259 s on 16 vCPUs (AMD EPYC).", "PBEsol relaxation of a bulk crystal, in VASP, 2 runs (2 atoms): 6 to 9 s each on 16 vCPUs (AMD EPYC, Intel Xeon).", "PBEsol bands of a bulk crystal, in VASP (2 atoms): 107 s on 16 vCPUs (AMD EPYC).", "RPBE relaxation of a bulk crystal, in VASP, 2 runs (2 atoms): 5 to 11 s each on 16 vCPUs (Intel Xeon).", "RPBE bands of a bulk crystal, in VASP (2 atoms): 81 s on 16 vCPUs (AMD EPYC).", "PBEsol bands with spin–orbit coupling of a bulk crystal, in VASP (2 atoms): 202 s on 16 vCPUs (Intel Xeon).", "PBEsol relaxation of a film, in VASP, 10 runs (6 to 7 atoms): 52 to 1,029 s each on 16 vCPUs (AMD EPYC, Intel Xeon).", "r²SCAN relaxation of a film, in VASP, 3 runs (6 to 7 atoms): 162 to 390 s each on 16 vCPUs (AMD EPYC, Intel Xeon).", "r²SCAN single point of a film, in VASP, 7 runs (6 to 7 atoms): 125 to 428 s each on 16 vCPUs (AMD EPYC, Intel Xeon).", "r²SCAN bands of a film, in VASP, 2 runs (6 to 7 atoms): 2,334 to 2,701 s each on 16 vCPUs (AMD EPYC, Intel Xeon).", "r²SCAN single point of a bulk crystal, in VASP (2 atoms): 103 s on 16 vCPUs (AMD EPYC).", "PBEsol bands of a film, in VASP, 2 runs (6 to 7 atoms): 1,401 to 1,674 s each on 16 vCPUs (AMD EPYC).", "PBEsol single point of a bulk crystal, in VASP (2 atoms): 40 s on 16 vCPUs (AMD EPYC).", "RPBE bands of a film, in VASP, 2 runs (6 to 7 atoms): 735 to 1,291 s each on 16 vCPUs (Intel Xeon).", "RPBE single point of a bulk crystal, in VASP (2 atoms): 69 s on 16 vCPUs (AMD EPYC).", "PBEsol bands with spin–orbit coupling of a film, in VASP, 2 runs (6 to 7 atoms): 4,623 to 6,030 s each on 16 vCPUs (AMD EPYC, Intel Xeon).", "r²SCAN relaxation of a molecule, in VASP, 2 runs (2 atoms): 21 to 35 s each on 16 vCPUs (AMD EPYC).", "r²SCAN single point of a molecule, in VASP (2 atoms): 20 s on 16 vCPUs (AMD EPYC).", "PBEsol single point of a film, in VASP (6 atoms): 87 s on 16 vCPUs (Intel Xeon).", "PBEsol relaxation of a molecule, in VASP, 2 runs (2 atoms): 8 to 25 s each on 16 vCPUs (AMD EPYC, Intel Xeon).", "PBEsol single point of a molecule, in VASP (2 atoms): 11 s on 16 vCPUs (AMD EPYC).", "RPBE single point of a film, in VASP (6 atoms): 75 s on 16 vCPUs (AMD EPYC).", "RPBE relaxation of a molecule, in VASP, 2 runs (2 atoms): 7 to 18 s each on 16 vCPUs (AMD EPYC, Intel Xeon).", "RPBE single point of a molecule, in VASP (2 atoms): 19 s on 16 vCPUs (AMD EPYC)."]}